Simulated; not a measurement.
{"formula": "AlTe", "space_group": "R3m", "property": "relaxed structure and formation energy", "method": {"name": "r²SCAN+rVV10", "program": "dft", "known_error": "On layered crystals in our tests, it missed measured formation enthalpies by 0.08 eV per atom and volumes by 1.9% on average. Its competing phases and elements may have used any of our builds. Put on one zero, their energies agreed within 0.13 meV per atom in nine of ten, but about one magnetic run in fifty ended in another state."}, "notes": ["A learned potential took the relaxation's first steps, and DFT finished it. No distortion of lower symmetry was looked for, except any that an order of spins or orbitals brings, so the crystal may be unstable against one.", "The values with spin–orbit coupling rest on a further run, with no atom moved. All the others leave it out.", "The hull is built from a list of measured and predicted phases of these elements, in the same method. Most of those were relaxed by a learned potential and then loosely by DFT, which in a few left the potential's cell as it was.", "A label such as Al1 counts that element's sites, in the structure's order.", "The formation energy is relative to fcc Al and trigonal Te.", "Without spin–orbit coupling, a narrow gap in r²SCAN+rVV10 of a compound of Sb, Te, Hg or Tl can be too wide as well as too narrow."], "caution": "Some of these results are doubtful; see the notes after them.", "values": {"formation_energy_eV_per_atom": -0.44, "energy_above_hull_meV_per_atom": 2, "cohesive_energy_eV_per_atom": 3.56, "band_gap_eV": 1.12, "gap_is_direct": false, "least_direct_gap_eV": 2.19, "density_g_per_cm3": 4.1, "volume_Å3_per_atom": 31.29, "magnetic_order": "none", "formation_energy_with_spin_orbit_eV_per_atom": -0.431, "band_gap_with_spin_orbit_eV": 1.05, "least_direct_gap_with_spin_orbit_eV": 2.12, "dimensions_of_bonding": 2, "is_polar": true, "nearest_neighbours_Å": {"Al–Al": 2.56, "Al–Te": 2.67}, "neighbours": {"Al1": "1 Al at 2.56 Å and 3 Te at 2.67 Å [AlTe₃, with angles of 99°]", "Al2": "1 Al at 2.56 Å and 3 Te at 2.68 Å [AlTe₃, with angles of 99°]", "Te1": "3 Al at 2.67 Å", "Te2": "3 Al at 2.68 Å"}, "lowest_mixture_of_other_formulas": [{"formula": "Al7Te10", "space_group": "R32", "share_of_atoms": 0.85, "formation_energy_eV_per_atom": -0.52, "structure_is_from": "the Materials Project"}, {"formula": "Al", "share_of_atoms": 0.15}], "energy_above_that_mixture_meV_per_atom": 2}, "structure": {"cell": {"a": 4.082, "c": 26.024}, "sites": [["Al", "3a", 0, 0, 0], ["Al", "3a", 0, 0, 0.0985], ["Te", "3a", 0, 0, 0.2847], ["Te", "3a", 0, 0, 0.4805]], "relaxed_in": "r²SCAN+rVV10", "before_relaxation": {"source": "a calculated one from the Alexandria database", "space_group": "R3m", "cell": {"a": 4.117, "c": 28.165}, "sites": [["Al", "3a", 0, 0, 0], ["Al", "3a", 0, 0, 0.0914], ["Te", "3a", 0, 0, 0.2878], ["Te", "3a", 0, 0, 0.4702]]}}, "notes_on_the_results": {"notes": ["Through its 3 Te, each Al shares corners with 6 Al (Al–Te–Al 99°).", "The strongest bonds, judged by their lengths, form layers, and the shortest contact between those is Te–Te at 4.29 Å.", "Another structure of this formula, one built by analogy with a form of GaTe, in space group C2/m, lies 2 meV per atom above the crystal, which counts as a tie, and has nearly the same volume.", "No moments survive from a start with parallel spins.", "The band gap is indirect, from the zone-boundary point k = (0, 0, 1.5) to the zone-boundary point k = (0.5, 0, 0.5). The least direct gap lies at the zone-boundary point k = (0, 0, 1.5). Here k is in the reciprocal axes of the conventional cell."]}, "run_times": {"relaxation_and_ground_state": ["The learned potential PET-MAD, first guess at the structure, which DFT may not use (4 atoms): 13 s on 4 vCPUs (AMD EPYC).", "r²SCAN+rVV10 single point, 2 runs (4 atoms): 5 s (64 k-points) and 6 s (100 k-points, spin-polarised) on 4 vCPUs (AMD EPYC).", "r²SCAN+rVV10 relaxation, 2 runs (4 atoms): 12 s (100 k-points, 7 steps) and 12 s (392 k-points, 3 steps) on 4 vCPUs (AMD EPYC).", "r²SCAN+rVV10 single point with band energies, 2 runs (4 atoms, 100 k-points): 5 s (bands at 8 k-points) and 8 s (bands at 50 k-points) on 4 vCPUs (AMD EPYC).", "r²SCAN+rVV10+SOC single point with band energies (4 atoms, 64 k-points, bands at 9 k-points): 7 s on 4 vCPUs (AMD EPYC).", "Together these used 4.5 vCPU-minutes."]}}